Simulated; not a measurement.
{"property": "capture of carriers at a defect's level", "host": "4H-SiC", "formula": "SiC", "space_group": "P6_3mc", "defect": "a vacancy of Si next to an interstitial F", "symbol": "v_Si–F_i", "level": "(+1/0)", "lies_on": "the hexagonal site of Si", "series": ["Capture at the levels of v_Si–F_i in 4H-SiC", "Capture at the (+1/0) level of v_Si in 4H-SiC, alone and with a neighbouring defect", "Capture at the (+1/0) level of F_i in 4H-SiC, alone and with a neighbouring defect"], "method": "Every value is calculated by DFT, and not measured, in our plane-wave PAW DFT code. Each is under its method's name: the screened hybrid HSE06; DD-r²SCAN, which is r²SCAN with a share of 1/ε∞ = 0.151 of unscreened exact exchange; the middle-range hybrid HISS; or plain r²SCAN, whose gap is too narrow. The cell has 160 sites, on r²SCAN's lattice, with a shifted 2×2×2 k-mesh and smooth cutoffs centred on 510 eV (HSE06 and HISS) and 570 eV (DD-r²SCAN and r²SCAN). Each charge's start came from a search of many sites, shapes and spins in r²SCAN and HSE06, on an earlier build. HSE06 relaxed those starts. To find two states that a downhill path joins, one charge's structure is then given the other charge and relaxed. Each method relaxed both states at those spins, and followed each along the line through the minima, with closed shells kept unpolarised. Lower electronic states were searched for at both minima's structures, and not at the other points. The points take a looser SCF tolerance than the default, which moved a test's energy by under 0.2 meV. Where the carrier leaves its orbital on the defect, the difference of the two curves is extended as a straight line. Levels have Kumagai and Oba's correction (Phys. Rev. B 89, 195205), and count from that method's own band edges. The ions beyond the cell are added, as a second vibration that a point charge displaces, to the relaxation energies, Huang–Rhys factors, light, barriers and cross-sections. Cross-sections follow Alkauskas, Yan and Van de Walle (Phys. Rev. B 90, 075202), on each method's anharmonic curves. All take HSE06's electron–phonon coupling with the bands within 26 meV of the edge, uncorrected for the cell's charge, and a point charge's Sommerfeld factor at HSE06's harmonic mean mass. That analysis is by our own code. There is no spin–orbit coupling, dispersion term, vibrational entropy or narrowing of the gap by vibrations.", "lab_check": {"result": "This kind missed most of the marks that were set before it was compared with measurements. Only its levels passed. The figures are HSE06's, mostly for Si, Ge and GaN, and no gate oxide or silicon nitride was checked.", "levels": "Passed in HSE06 and DD-r²SCAN, and missed in the other two. 55 of 57 were found, and missed by 0.13 eV on average (10% of the gap), and by up to 0.67. DD-r²SCAN's missed by 0.13, HISS's by 0.18 and r²SCAN's by 0.28. Differences within a host missed by 0.14 eV, which is 90% of their mean size, though those over 0.2 eV had the right sign in 93% of pairs. The only three in oxides (Ga₂O₃ and ZnO) were all about 0.4 eV too shallow (34 to 71% of their depth). HSE06's gaps of GaN and AlN are 8% too narrow, and the other hybrids' 5 to 16% too wide. Oxides' gaps may be further off.", "relaxation_energies": "Missed. 20 were too large by 0.17 eV on average (53% of the measured mean), as an offset and not a factor, and the other hybrids' were larger still. In GaN about 0.07 eV of that comes from how the measured ones are defined. Changes within a host were good to 28%, and those over 0.1 eV had the right sign in 96% of pairs. Ten phonon energies were 37% too low, largely as they leave out the ions beyond the cell.", "light": "Missed. All 16 energies were too low, by 0.45 eV on average (17%; DD-r²SCAN's missed by 12% and HISS's by 11%) and by up to 1.3 in ZnO, though changes over 0.2 eV within a host all had the right sign. Ten widths in GaN were within 11% on average, but their order was unreliable.", "cross_sections": "Missed badly. 30 of 44 got a value. The 16 that release under three times their relaxation energy were off by a median factor of 10, and by up to 10⁵. The other 14 were off by a median factor of about 6,000, and by up to 10¹⁰ or more, nearly all too low, as were all 7 at attractive centres.", "barriers": "Missed. The cross-sections' own had a value for only 11, which missed by 0.02 eV on average, or as much as their size. Of the 16 classical barriers on the curves, 8 were under 0.1 eV, and the rest were 0.12 to 2.3 eV. So a high barrier or a small cross-section here doesn't show that the real capture is slow."}, "known_error": "A random sample, of 69 levels of 25 defects, was repeated in HSE06 in a cell about twice as large, at one k-point. In gaps over 2 eV the levels moved by 0.3% of the gap on average, the relaxation energies by 1.5% of their mean and the barriers by 5% of theirs. In narrower gaps those were 1.3%, 7% and 27%, the last mostly in a few cases. Cross-sections typically moved under twofold, but at worst by over 10⁵ (in Ge). By the later, fuller set of those repeats, about one in nine distances between the minima, and one in seven Huang–Rhys factors, moved by 10% or more. Searching 26 crossings in all coordinates changed their barriers by about 20% of their mean, and lowered 5 by over 0.1 eV. In a small cell, VASP's HSE06 repeated 172 sums of the two relaxation energies to 0.3% of their mean in the wider gaps, and to 0.5% in the narrower. In one more it ended in another electronic state, and was 55% higher. A barrier that rests on an extended curve is rough. Searching 61 defects again, with three times the random moves, found a lower state at 7 of their 183 stable charges (4%).", "definitions": "Q is the mass-weighted distance along the straight line from the higher charge's minimum (x = 0) to the lower's (x = 1). A charge's relaxation energy is its energy at the other's structure above its own minimum. Its phonon energy is from the cell's curvature along Q about that minimum, and its Huang–Rhys factor counts the phonons in its relaxation. A barrier on the curves is the least classical energy at which the two states meet, with the carrier at its band's edge. Tunnelling or a crossing off the line can make a real activation energy far lower, and a repulsive centre's field adds to it. Marcus's is (released − λ)²/4λ, for the mean relaxation energy λ, where the two are within twofold. A capture is inverted if it releases more than the final charge's relaxation energy. Light's energies are vertical ones, between the level and that band's edge. They're given where they lie in the gap and both charges keep the carrier on the defect, and don't show that it glows. A width is at half height, for a Gaussian. It takes one vibration along the line for all those in the cell, and so is narrower than they would give wherever soft and stiff ones both take part. A cross-section is for direct capture by many phonons alone, into one final structure, and is the coefficient over √(3kT/m), with the density-of-states mass. It leaves out capture through excited or hydrogen-like states, other vibrations, Auger capture and light, so a real one can be far larger. The carrier is taken to be in its band, though many oxides trap holes by themselves. A host's atom between the sites, with an empty site beside it, has sometimes just swung aside by about 1 Å, with its bonds whole. A small v is a vacancy.", "notes_with_values_in_HSE06_unless_they_name_another_method": ["Some of these results are doubtful; see the notes after them."], "band_gap_eV": {"HSE06": 3.14, "DD-r²SCAN": 3.5, "HISS": 3.68, "r²SCAN": 2.61}, "level_above_valence_band_eV": {"HSE06": 0.28, "DD-r²SCAN": 0.29, "HISS": 0.37, "r²SCAN": 0.02}, "distance_between_the_minima_u½Å": {"HSE06": 1.16, "DD-r²SCAN": 1.17, "HISS": 1.34, "r²SCAN": 0.69}, "longest_move_of_an_atom_Å": {"HSE06": 0.2, "DD-r²SCAN": 0.2, "HISS": 0.24, "r²SCAN": 0.11}, "part_of_each_relaxation_energy_from_ions_beyond_the_cell_eV": 0.09, "states": [{"charge": 1, "net_spin_μB": 0, "structure_in_HSE06": "One F lies 0.61 Å from a 4-fold site of Si, with 1 C at 1.46 Å.", "relaxation_energy_eV": {"HSE06": 0.3, "DD-r²SCAN": 0.29, "HISS": 0.45, "r²SCAN": 0.19}, "phonon_energy_meV": {"HSE06": 40, "DD-r²SCAN": 40, "HISS": 43, "r²SCAN": 43}, "Huang_Rhys_factor": {"HSE06": 6.0, "DD-r²SCAN": 5.8, "HISS": 9.1, "r²SCAN": 3.1}}, {"charge": 0, "net_spin_μB": 1, "structure_in_HSE06": "One F lies 0.64 Å from a 4-fold site of Si, with 1 C at 1.43 Å.", "relaxation_energy_eV": {"HSE06": 0.38, "DD-r²SCAN": 0.39, "HISS": 0.51, "r²SCAN": 0.21}, "phonon_energy_meV": {"HSE06": 42, "DD-r²SCAN": 42, "HISS": 43, "r²SCAN": 46}, "Huang_Rhys_factor": {"HSE06": 7.7, "DD-r²SCAN": 7.8, "HISS": 10.0, "r²SCAN": 3.4}}], "electron_capture": {"reaction": "v_Si–F_i(+1) + e⁻ → v_Si–F_i(0)", "centre": "attractive", "energy_released_eV": {"HSE06": 2.86, "DD-r²SCAN": 3.21, "HISS": 3.31, "r²SCAN": 2.58}, "barrier_rests_on_an_extended_curve_in": "HSE06, DD-r²SCAN and HISS", "barrier_on_the_curves_eV": {"HSE06": "over 2.5", "DD-r²SCAN": "over 2.5", "HISS": "over 2.5", "r²SCAN": "over 2.5"}, "Marcus's_barrier_eV": {"HSE06": "over 2.5", "DD-r²SCAN": "over 2.5", "HISS": "over 2.5", "r²SCAN": "over 2.5"}, "emitted_light_eV": {"HSE06": 2.48, "DD-r²SCAN": 2.82, "HISS": 2.8, "r²SCAN": 2.37}, "its_width_at_0_K_eV": {"HSE06": 0.37, "DD-r²SCAN": 0.37, "HISS": 0.41, "r²SCAN": 0.3}, "doubts_on_the_cross_section": "In HSE06 the capture releases over three times its relaxation energy, where one vibration gives far too little, and other routes usually take over. An attractive centre often captures much faster through its hydrogen-like states.", "direct_multiphonon_cross_section_at_300_K_cm²": {"HSE06": "under 1e-24", "DD-r²SCAN": "under 1e-24", "HISS": "under 1e-24", "r²SCAN": "under 1e-24"}, "in_HSE06": {"coupling_eV_per_u½Å": 0.0077, "coupling_taken_at": "v_Si–F_i(+1)", "Sommerfeld_factor_at_300_K": 9.5}}, "hole_capture": {"reaction": "v_Si–F_i(0) + h⁺ → v_Si–F_i(+1)", "centre": "neutral", "energy_released_eV": {"HSE06": 0.28, "DD-r²SCAN": 0.29, "HISS": 0.37, "r²SCAN": 0.02}, "barrier_rests_on_an_extended_curve_in": "HSE06", "barrier_on_the_curves_eV": {"HSE06": 0.0, "DD-r²SCAN": 0.0, "HISS": 0.0, "r²SCAN": 0.04}, "Marcus's_barrier_eV": {"HSE06": 0.0, "DD-r²SCAN": 0.0, "HISS": 0.01, "r²SCAN": 0.04}, "absorbed_light_that_frees_the_carrier_eV": {"HSE06": 0.66, "DD-r²SCAN": 0.68, "HISS": 0.88, "r²SCAN": 0.23}, "direct_multiphonon_cross_section_at_300_K_cm²": {"HSE06": 1.8e-14, "DD-r²SCAN": 2.3e-14, "HISS": 1.8e-14, "r²SCAN": 1.8e-15}, "its_range_among_the_hybrids_in_decades": 0.1, "in_HSE06": {"coupling_eV_per_u½Å": 0.054, "coupling_taken_at": "v_Si–F_i(+1)", "Sommerfeld_factor_at_300_K": 1.0, "coefficient_at_300_K_cm³_per_s": 1.6e-07, "cross_section_cm²": {"150 K": 2.8e-14, "450 K": 1.3e-14}, "its_activation_energy_near_300_K_eV": -0.02}}, "agreement_between_methods": {"the_level_lies": {"in the gap's lower half": "HSE06, DD-r²SCAN, HISS and r²SCAN"}, "the_lower_barrier_on_the_curves_is": {"the hole's": "HSE06, DD-r²SCAN, HISS and r²SCAN"}, "the_electron's_capture_is": {"inverted": "HSE06, DD-r²SCAN, HISS and r²SCAN"}, "the_hole's_capture_is": {"not inverted": "HSE06, DD-r²SCAN, HISS and r²SCAN"}, "range_of_λ_among_the_hybrids_as_percent_of_its_mean": 36}, "atoms_in_HSE06": {"orbital_that_takes_the_carrier": "By Löwdin's projections at x = 0.5 and one k-point, which can make like atoms differ, it has 60% on C2 (mostly p), 6% on C3 (mostly p) and 5% on C5 (mostly p), and 7% on the half of the atoms that is furthest from the defect.", "bonds_and_near_distances_that_change_most_Å_from_+1_to_0": ["Si3–C2 1.878 → 1.835", "Si2–C2 1.872 → 1.835", "Si1–C2 1.869 → 1.837", "C5–Si5 1.913 → 1.883", "C1–F1 1.455 → 1.428", "Si4–C4 1.894 → 1.873"], "columns": "atom | place at x = 0, in Å from the defect's middle | move to x = 1, in Å | moments at x = 0 and 1, in μB | Bader charges likewise", "nearest_atoms": ["F1 | 0.00 0.00 0.00 | 0.17 -0.10 0.06 | 0.00 0.04 | -0.67 -0.68", "C1 | 0.14 -0.07 1.45 | 0.03 -0.02 0.04 | 0.00 0.00 | -1.56 -1.55", "C2 | -1.68 0.97 -1.34 | 0.07 -0.05 0.02 | -0.01 0.57 | -1.85 -2.23", "C3 | 1.92 0.92 -1.32 | 0.01 0.01 -0.01 | 0.54 0.57 | -2.21 -2.23", "Si1 | -1.37 2.64 -0.56 | -0.01 -0.05 -0.03 | 0.00 0.05 | 2.87 2.87", "Si2 | -2.97 -0.13 -0.56 | 0.03 0.03 -0.03 | 0.00 0.05 | 2.87 2.87", "Si3 | -1.35 0.79 -3.19 | -0.03 0.01 0.04 | 0.00 0.05 | 2.87 2.88", "C4 | -2.93 3.47 -1.22 | 0.00 0.01 0.00 | 0.00 0.03 | -2.80 -2.85", "C5 | -2.92 1.69 -3.73 | 0.00 0.00 -0.03 | 0.00 0.04 | -2.77 -2.84", "Si4 | -2.91 5.25 -0.58 | -0.01 -0.01 -0.01 | -0.01 0.00 | 2.85 2.86", "Si5 | -2.91 1.68 -5.64 | -0.01 0.01 0.00 | 0.00 0.01 | 2.85 2.86"]}, "curves_in_HSE06": {"columns": "x | Q in u½Å | the cell's energy in eV above its own minimum, of v_Si–F_i(+1) | of v_Si–F_i(0). Brackets mark a point that the curve leaves out, as one charge's electrons are changing their state there or before it, and a dash one that wasn't obtained.", "points": ["-2.91 | -3.37 | 2.603 | (4.021)", "-2.17 | -2.51 | 1.409 | (2.963)", "-1.47 | -1.70 | 0.617 | 1.811", "-0.76 | -0.88 | 0.157 | 0.916", "0.00 | 0.00 | 0.000 | 0.292", "0.25 | 0.29 | 0.015 | 0.164", "0.50 | 0.58 | 0.059 | 0.072", "0.75 | 0.87 | 0.129 | 0.018", "1.00 | 1.16 | (0.209) | 0.000", "1.70 | 1.96 | (0.363) | 0.136", "2.47 | 2.86 | (0.827) | 0.591", "3.28 | 3.79 | (1.627) | 1.387", "4.16 | 4.81 | (2.796) | 2.561"]}, "host_crystal": {"primitive_cell_Å": ["3.0779 0.0000 0.0000", "-1.5390 2.6655 0.0000", "0.0000 0.0000 10.0772"], "supercell_matrix": [[0, 4, 0], [2, -1, -1], [-5, -2, 0]], "nearest_image_Å": 12.3, "means_over_directions_in_r²SCAN": {"optical_permittivity": 6.64, "static_permittivity": 10.0, "mean_longitudinal_optical_phonon_meV": 121}, "masses_of_one_band_and_valley_in_HSE06": {"electron": {"density_of_states": 0.35, "harmonic_mean": 0.34}, "hole": {"density_of_states": 1.6, "harmonic_mean": 0.68}}}, "notes_on_the_results": {"notes_with_values_in_HSE06_unless_they_name_another_method": ["The search for starts, in HSE06 or r²SCAN, met a state well under its own lowest v_Si–F_i(+1), at this charge or another, in which the host had rearranged further or another defect had formed. That state wasn't taken as a start.", "In the search for starts v_Si–F_i(+1) had another spin within 0.1 eV, so its spin is undecided.", "In the search for starts v_Si–F_i(0) had another spin within 0.1 eV, so its spin is undecided.", "In HSE06 the curves leave out one or more points at or between the minima, from where the energy or slope breaks from their trend, so barriers beyond that are less sure.", "Both charges have opposed moments, counting an atom that isn't listed, and may be broken-symmetry stand-ins for their true spin states."]}, "run_times": ["HSE06 relaxation and search for lower electronic states in our DFT code, 3 runs (160 atoms): 31 to 33 s each on one H100.", "HSE06 in our DFT code: both charges' relaxations, the points of both curves, and the searches for lower electronic states (160 atoms): 301 s on one H100.", "HSE06 relaxation of the perfect supercell, and band edges in the primitive cell, in our DFT code (160 atoms): 17 s on one H200.", "HSE06 electron–phonon couplings with the band edges in our DFT code (160 atoms): 186 s on one H100.", "DD-r²SCAN in our DFT code: both charges' relaxations, the points of both curves, and the searches for lower electronic states (160 atoms): 498 s on one H100.", "DD-r²SCAN relaxation of the perfect supercell, and band edges in the primitive cell, in our DFT code (160 atoms): 17 s on one H200.", "HISS in our DFT code: both charges' relaxations, the points of both curves, and the searches for lower electronic states (160 atoms): 360 s on one H100.", "HISS relaxation of the perfect supercell, and band edges in the primitive cell, in our DFT code (160 atoms): 24 s on one H200.", "r²SCAN in our DFT code: both charges' relaxations, the points of both curves, and the searches for lower electronic states (160 atoms): 1,312 s on 32 vCPUs (AMD EPYC).", "r²SCAN relaxation of the perfect supercell, and band edges in the primitive cell, in our DFT code (160 atoms): 28 s on 32 vCPUs (AMD EPYC)."]}